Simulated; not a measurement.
{"formula": "NiRh2Cu", "space_group": "P4mm", "property": "magnetic ground state among collinear orders", "method": {"name": "r²SCAN", "program": "dft", "known_error": "On metals of V to Ni other than oxides and halides in our tests, it told rightly whether a magnet has a net moment or is an antiferromagnet in 82 of 96, made strong magnets' net moments 14% too large on average, and gave moments to 13 of 22 that have no magnetic order. Its competing phases and elements may have used any of our builds. Put on one zero, their energies agreed within 0.13 meV per atom in nine of ten, but about one magnetic run in fifty ended in another state."}, "notes": ["The moments are spins alone, and a site's is that within a sphere whose radius is about 0.4 of its atom's shortest bond.", "A label such as Rh1 counts that element's sites, in the structure's order.", "The polarisation is averaged over about 0.1 eV.", "Moments that are too large can reverse the polarisation's sign, as they do in iron.", "In our tests r²SCAN made most magnetic metals' net moments too large, a few by over half. A weak moment can be several times too large, and even a large one may not be real."], "caution": "Some of these results are doubtful; see the notes after them.", "values": {"magnetic_order": "ferromagnetic", "kind_of_order_is_decided_in_this_method": true, "net_moment_μB_per_formula_unit": 1.29, "magnetisation_T": 0.3, "site_moments_μB": {"Ni": 0.76, "Rh1": 0.13, "Rh2": 0.46}, "spin_polarisation_at_fermi_level_percent": 8, "list_of_orders": [{"order": "parallel spins", "energy_meV_per_magnetic_atom": 0}, {"order": "spins opposed in none of the Ni–Ni pairs at 2.66 Å, none at 3.76 Å and all of the Ni–Rh2 pairs at 5.63 Å", "energy_meV_per_magnetic_atom": 7.2}, {"order": "spins opposed in half of the Ni–Ni pairs at 2.66 Å and all at 3.76 Å (0.5 μB on Ni and no moment on Rh)", "energy_meV_per_magnetic_atom": 22}]}, "structure": {"cell": {"a": 2.661, "c": 7.053}, "sites": [["Ni", "1a", 0, 0, 0], ["Rh", "1a", 0, 0, 0.4876], ["Rh", "1b", 0.5, 0.5, 0.753], ["Cu", "1b", 0.5, 0.5, 0.2294]], "relaxed_in": "r²SCAN", "starting_structure": "a calculated one from the Alexandria database"}, "ground_state": {"method": "r²SCAN", "program": "dft", "energy_above_hull_meV_per_atom": 60}, "notes_on_the_results": {"notes": ["By their coarse meshes of k-points, the list's energies can be several meV off.", "This is the lowest state found from 13 collinear starts. The list's distances and energies, per magnetic atom, are from rougher runs with fewer k-points, on the structure relaxed from parallel spins. With the full k-points, and relaxed only where that promised a gain, the best other state lies 7.5 meV per magnetic atom higher. The list leaves out further states, from +24 up. The atoms that count as magnetic here are all of the Ni and half of the Rh."]}}